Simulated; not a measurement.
{"formula": "Ca2Ag4Zn3In", "space_group": "P-4m2", "property": "Bader charges", "method": {"name": "r²SCAN, with Bader's analysis of the density", "program": "our DFT code", "known_error": "In our tests on over 100 crystals, our DFT code's and VASP's mean charges of an element differed by 0.01 e in the median, and by about 0.3 e at most, in perchlorates, where our DFT code's match a calculation with all the electrons."}, "notes": ["Sites are numbered by element in the order of the structure's list, and are given only where an element's atoms differ by 0.05 e or more.", "A Bader charge is not an oxidation state: in a salt it's usually smaller, and in an alloy it also counts how the atoms share the space.", "Our own script averages the atoms' charges, and gives any maximum of the density on a bond between two like atoms of a non-metal or metalloid to those atoms.", "Electrons between the atoms, as in an electride, count as an atom's unless the density has a maximum there."], "structure": {"cell": {"a": 4.224, "c": 11.783}, "sites": [["Ca", "2g", 0, 0.5, 0.2454], ["Ag", "1a", 0, 0, 0], ["Ag", "1b", 0.5, 0.5, 0], ["Ag", "2g", 0, 0.5, 0.652], ["Zn", "1c", 0.5, 0.5, 0.5], ["Zn", "2g", 0, 0.5, 0.8671], ["In", "1d", 0, 0, 0.5]], "relaxed_in": "r²SCAN", "starting_structure": "a calculated one from the Alexandria database"}, "values": {"mean_charges_e": {"Ca": 1.43, "Ag": -0.66, "Zn": -0.1, "In": 0.09}, "charges_of_unlike_sites_e": {"Ag1": -0.45, "Ag2": -0.45, "Ag3": -0.87, "Zn1": -0.02, "Zn2": -0.15}, "mean_basin_volumes_Å3": {"Ca": 15.2, "Ag": 24.7, "Zn": 19.1, "In": 23.5}}, "ground_state": {"method": "r²SCAN", "program": "our DFT code", "energy_above_hull_meV_per_atom": 68, "magnetic_order": "none"}, "run_times": {"this_property": ["Our DFT code, r²SCAN single point with Bader charges (10 atoms, 384 k-points): 57 s on 4 vCPUs (Intel Xeon)."]}}